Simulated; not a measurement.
{"formula": "Ta2Rh2Pt", "space_group": "C2/m", "property": "plasma frequency and Fermi velocity", "method": {"name": "r²SCAN", "program": "The DFT code and BoltzTraP2 26.3.1", "known_error": "In our tests on 28 metals, its plasma frequencies missed the measured ones by 13% in the median and were mostly too high, most of all in the magnets Fe and FeSn, at 1.7 and 2.6 times the measured."}, "notes": ["BoltzTraP2 interpolated the bands from 1963 irreducible k-points. The sums over the Fermi surface are at 300 K, without spin–orbit coupling. The plasma frequency is Drude's, unscreened. All electrons are taken to have one mean free path λ, which isn't calculated. Correlations that make electrons heavier are left out."], "structure": {"cell": {"a": 8.88, "b": 3.907, "c": 6.246, "beta": 134.06}, "sites": [["Ta", "4i", 0.42, 0, 0.2102], ["Rh", "4i", 0.1977, 0, 0.6099], ["Pt", "2a", 0, 0, 0]], "relaxed_in": "r²SCAN", "starting_structure": "a calculated one from the Alexandria database"}, "values": {"plasma_frequency_eV": 3.94, "rms_fermi_velocity_1e5_m_per_s": 3.72, "resistivity_times_mean_free_path_1e-16_ohm_m2": 13.2, "lowest_plasma_frequency_eV": 3.68, "highest_plasma_frequency_eV": 4.1, "resistivity_times_mean_free_path_along_best_axis_1e-16_ohm_m2": 12.1, "resistivity_times_mean_free_path_along_worst_axis_1e-16_ohm_m2": 15.4}, "ground_state": {"method": "r²SCAN", "program": "dft", "energy_above_hull_meV_per_atom": 86, "magnetic_order": "none"}, "notes_on_the_results": {"notes": ["The plasma frequency is 4.10 eV at 3° from the normal to the ab plane, 4.03 along b and 3.68 at 3° from a, with a root mean square of 3.94. On their own k-mesh, these sums have 0.67 states per eV and atom at the Fermi level.", "The resistivity times λ is 12.1 × 10⁻¹⁶ Ω m² at 18° from the normal to the ab plane, 12.6 along b and 15.4 at 18° from a, with a harmonic mean of 13.2."]}, "run_times": {"this_property": ["r²SCAN single point with band energies, 3 runs (5 atoms, 576 k-points): from 23 s to 32 s (both of those: bands at 320 k-points) on 4 vCPUs, summing to 87 s.", "r²SCAN single point with band energies, 2 runs (5 atoms, 576 k-points): 12 s (bands at 746 k-points) and 15 s (bands at 1,963 k-points) on 16 vCPUs (AMD EPYC).", "BoltzTraP2, band interpolation and Boltzmann transport, 3 runs (5 atoms, 4 bands): from 5 s (280 irreducible k-points) to 24 s (1,963 irreducible k-points) on 4 vCPUs (AMD EPYC), summing to 36 s.", "Together these used 15 vCPU-minutes."]}}